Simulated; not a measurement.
{"formula": "FeAl", "space_group": "R-3m", "property": "electric field gradients and quadrupole couplings", "method": {"name": "r²SCAN", "program": "dft", "known_error": "In our tests on 74 crystals, none a known magnet or with a U, 83 quadrupole couplings lay typically 10% from the measured ones, but small ones can be far off, and in four salts with nearly degenerate d orbitals Fe's Mössbauer splittings were mostly 1.6 to 3 times too large."}, "notes": ["The gradients are for atoms at rest. Vzz is the tensor's principal value of largest size. A coupling is the size of eQVzz/h, for the isotope's tabulated quadrupole moment Q (Stone, IAEA, INDC(NDS)-0833, 2021). A site's number counts its element's sites in the structure's order.", "The gradients are those of the magnetic state, whose order, uneven filling of the orbitals or slight distortion can give a site a gradient or an asymmetry that the structure's symmetry forbids. Where it makes a site's atoms differ, the largest is given. An NQR line leaves out the hyperfine field of that order, which would split it.", "The remaining notes are on the crystal's structure and ground state.", "r²SCAN puts the magnetic metals Cr, Fe and Co too low in energy beside many of their compounds, so one that has been made can seem unstable, most of all where that element is among its competing phases.", "r²SCAN can give a metal moments that are too large, or that the real one lacks, and can choose the wrong order."], "caution": "Some of these results are doubtful; see the notes after them.", "values": {"sites": {"Fe1": {"Vzz_1e21_V_per_m2": -4.91, "asymmetry": 0.0}, "Fe2": {"Vzz_1e21_V_per_m2": 5.06, "asymmetry": 0.52}, "Fe3": {"Vzz_1e21_V_per_m2": 1.91, "asymmetry": 0.13}, "Al1": {"Vzz_1e21_V_per_m2": -0.32, "asymmetry": 0.0, "Vzz_axis": "along c", "isotope": "27Al", "quadrupole_coupling_size_MHz": 1.15, "highest_NQR_line_MHz": 0.344}, "Al2": {"Vzz_1e21_V_per_m2": -3.14, "asymmetry": 0.28, "Vzz_axis": "at 17° to its shortest bond (to Fe)", "isotope": "27Al", "quadrupole_coupling_size_MHz": 11.1, "highest_NQR_line_MHz": 3.29}, "Al3": {"Vzz_1e21_V_per_m2": 3.06, "asymmetry": 0.72, "Vzz_axis": "at right angles to c", "isotope": "27Al", "quadrupole_coupling_size_MHz": 10.9, "highest_NQR_line_MHz": 3.01}}}, "structure": {"cell": {"a": 12.474, "c": 7.613}, "sites": [["Fe", "3a", 0, 0, 0], ["Fe", "18h", 0.0732, 0.9268, 0.2514], ["Fe", "18h", 0.1148, 0.8852, 0.5761], ["Al", "3b", 0, 0, 0.5], ["Al", "18f", 0.3844, 0, 0], ["Al", "18h", 0.1162, 0.8838, 0.9233]], "relaxed_in": "r²SCAN", "starting_structure": "a guess, made by putting other elements into another crystal's structure, and relaxing or resizing it with learned potentials"}, "ground_state": {"method": "r²SCAN", "program": "dft", "energy_above_hull_meV_per_atom": 11, "magnetic_order": "ferromagnetic", "kind_of_order_is_decided_in_this_method": false}, "notes_on_the_results": {"notes": ["By Löwdin's projections, Al1's p orbital along the axis of Vzz holds 0.91 electrons, and the two across it 0.92 each on average; Al2's p orbital along the axis of Vzz holds 0.94 electrons, and the two across it 0.74 each on average; Al3's p orbital along the axis of Vzz holds 0.67 electrons, and the two across it 0.89 each on average. These counts move charge from anions to cations, so they compare only between sites with like neighbours, and to about 0.03 electron. In our tests such counts followed large changes of a gradient, but not always those of about 10%.", "At Fe1, Fe2 and Fe3, a coarser mesh of k-points may change the gradient by up to a quarter, or by 0.04 × 10²¹ V/m² where it is small.", "The remaining notes are on the crystal's structure and ground state.", "The magnetic order is undecided, since the lowest states are too close to rank with confidence."]}, "run_times": {"this_property": ["r²SCAN single point with electric field gradients, 2 runs (26 atoms, spin-polarised): 41 s (175 k-points) and 53 s (7×7×7 k-mesh) on 16 vCPUs (AMD EPYC).", "r²SCAN single point (26 atoms, 256 k-points, spin-polarised): 77 s on 16 vCPUs (AMD EPYC).", "Together these used 46 vCPU-minutes."]}}